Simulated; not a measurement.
{"fragment": "SiCl", "formula": "SiCl", "face": "tetragonal WSi₂(112)", "about": "Part of a network of reactions for the thermal atomic layer deposition of WSi2 on itself. The slab was cut from the crystal at rev-vdW-DF2's lattice (a = 3.226, c = 7.858 Å), and is 8.4 Å thick, with its lowest 57% of atoms held and Si outermost. In rev-vdW-DF2 it had the lowest surface energy of 19 endings of 9 low-index faces that aren't polar, each in its smallest cell, at chemical potentials midway between those of the film's equilibria with its two neighbouring solids. In rev-vdW-DF2's tests of this slab with Cl, CO and an adatom, a finer k-mesh than the energies' moved an energy of adsorption by up to 0.005 eV (0.3%), a wider cell (where the site was the same) by 0.04 eV (2.4%), and more held layers by 0.09 eV (5.5%), where the percentages are of those energies' mean size. Its outer atoms shift off their symmetric places, in patterns that lie within 0.02 eV a cell of one another. The film is taken to be this form of the crystal, though it may grow in another, or be amorphous.", "method": "Plane-wave PAW DFT. rev-vdW-DF2 made the structures and vibrations, from starts that learned potentials proposed, and r²SCAN+rVV10, optB88-vdW and RPBE are single points on those structures. optB88-vdW is close kin to rev-vdW-DF2, so their agreement shows little, and RPBE has no dispersion, so it binds large fragments too weakly. A star marks what is adsorbed. Each fragment is alone in its cell on a clean face, where a film that grows is crowded and rough. Energies are electronic, with no zero-point energy unless they say so. The slab is W24Si60, with its lowest 48 atoms held, in a cell of 1.24 nm² by 25 Å, with a dipole correction. Its k-mesh is 2×2 shifted for structures and 3×3 for energies, which are extrapolated from a Gaussian smearing of 0.2 eV. Each energy had a search for lower electronic states. rev-vdW-DF2's also tested for a magnet, and the other methods have spin only where it found one. Free molecules and solids were relaxed in rev-vdW-DF2 too, in cells and meshes of their own, and each method has one cutoff for them and the slab. Atoms count as bonded within 1.22 times the sum of their covalent radii plus 0.1 Å, and hollows of different stacking aren't told apart. Wavenumbers are with the slab held still, so by the reduced mass the stretch of a bond to one of its atoms is too low, by up to about half where that atom is much the lighter.", "search": "The learned potential PET-MAD relaxed 40 starts, which were made by docking it at random sites. It then tried 16 changes to the lowest. Another learned potential relaxed 48 more starts. DFT relaxed 4 of the proposed structures.", "known_errors": ["Against 9 binding energies of H, O and small molecules on Ru, Rh and Ir, derived from measurements, the mean absolute error was 0.33 eV (29% of the mean size) in rev-vdW-DF2, 0.49 (43%) in r²SCAN+rVV10, 0.33 (29%) in optB88-vdW and 0.29 (25%) in RPBE. In rev-vdW-DF2, all of them were too strong. RPBE's error is mostly that of NH₃ and two alkanes, which it binds too weakly or not at all. In rev-vdW-DF2, 7 differences between them of over 0.2 eV (0.61 on average) were 25% off, and 100% had the right sign. So rev-vdW-DF2 missed our pass mark (0.2 eV and 25%, with differences under 50% off and 85% right in sign). Trends between faces are barely tested. No measured case had a halogen, a precursor or a large ligand, or was on Mo or a compound.", "A random 75 early fragments were searched again, about three times as hard and from another seed. In rev-vdW-DF2 that found a state over 0.1 eV lower (3% of a mean formation energy) in 6 of them, by at most 0.8 eV. The larger ones among them had had about 50 to 65 starts on PET-MAD, where later ones have 112."], "first_starts_that_became_something_else_on_PET-MAD": {"Cl* + Si*": 7}, "formation_energy_eV": {"reaction": "SiH4(g) + HCl(g) → SiCl* + 2.5 H2(g)", "rev-vdW-DF2": -1.12, "r²SCAN+rVV10": -1.16, "optB88-vdW": -1.08, "RPBE": -0.64, "range": "0.52 eV, 52% of their mean size (0.08 eV without RPBE)", "signs": "agree"}, "in_rev-vdW-DF2": {"bonded": "Si to 2 Si and 1 W", "bonds_to_the_slab_Å": {"Si1–Si(s)": [2.29, 2.3], "Si1–W(s)": [2.51]}, "own_bonds_Å": {"Si1–Cl2": 2.07}, "bader_charge_e": -0.08, "bader_charges_e": {"Si1": 0.65, "Cl2": -0.73}, "work_function_eV": {"clean": 4.63, "with_it": 4.72}, "d_band_centre_of_the_bonded_atoms_when_clean_eV": -0.31, "largest_move_of_a_slab_atom_Å": 0.52, "wavenumbers_cm-1": "59 62 203 215 327 557", "poses_and_their_eV_above_it_on_the_structures_mesh": [["Si to 2 Si and 1 W", 0.0], ["Si to 4 Si and 1 W", 0.03]], "structure_Å": "Si1 0.00 0.00 1.03; Cl2 -0.88 -0.20 2.90; W(s) -0.08 -1.18 -1.17; Si(s) -1.03 1.42 -0.46; Si(s) 2.13 0.29 0.23"}, "run_times": ["a search for a fragment's poses with the learned potential PET-MAD (86 atoms): 161 s on 16 vCPUs (AMD EPYC).", "relaxations with a learned potential, and not DFT (86 atoms): 3 s on one shared H100.", "rev-vdW-DF2 relaxation of a slab, 5 runs (84 to 86 atoms): 26 to 98 s each on 16 vCPUs (AMD EPYC, Intel Xeon).", "rev-vdW-DF2 single point on a slab, with a search for lower electronic states, 4 runs (84 to 86 atoms): 16 to 271 s each on 16 vCPUs (AMD EPYC).", "r²SCAN+rVV10 single point on a slab, with a search for lower electronic states, 2 runs (84 to 86 atoms): 82 to 131 s each on 16 vCPUs (AMD EPYC).", "optB88-vdW single point on a slab, with a search for lower electronic states, 2 runs (84 to 86 atoms): 29 to 46 s each on 16 vCPUs (AMD EPYC).", "RPBE single point on a slab, with a search for lower electronic states, 2 runs (84 to 86 atoms): 19 to 32 s each on 16 vCPUs (AMD EPYC).", "rev-vdW-DF2 force constants of an adsorbate by finite differences in the DFT code (86 atoms): 154 s on 16 vCPUs (AMD EPYC)."]}